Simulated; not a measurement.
{"formula": "RbTaO3", "space_group": "C2/m", "property": "point defect", "of": {"defect": "N on O's site", "site": ["O", "4i", 0.1227, 0, 0.448]}, "method": {"name": "HSE06 supercell at one k-point, with the atoms held where r²SCAN left them after a search in PBEsol, and corrected for its size", "program": "VASP 6.6.1, with our DFT code for the band gap and the permittivities, and pydefect 0.10.1 for the correction"}, "notes": ["The remaining notes are on the crystal's structure and ground state.", "In a wide-gap oxide of Ti, V, Nb, Ta, Mo or W, the gap in r²SCAN is typically 0 to 15% below the measured edge of absorption, by our tests."], "caution": "Some of these results are doubtful; see the notes after them.", "structure": {"cell": {"a": 9.614, "b": 8.52, "c": 8.169, "beta": 95.06}, "sites": [["Rb", "4g", 0, 0.234, 0], ["Rb", "4i", 0.3382, 0, 0.2608], ["Ta", "4h", 0, 0.1894, 0.5], ["Ta", "4i", 0.2604, 0, 0.6959], ["O", "4i", 0.1227, 0, 0.448], ["O", "4i", 0.3315, 0, 0.909], ["O", "8j", 0.1135, 0.34, 0.3977], ["O", "8j", 0.1197, 0.1672, 0.7111]], "relaxed_in": "r²SCAN", "starting_structure": "a measured one from the Crystallography Open Database"}, "values": {"host_band_gap_eV": 5.13, "stable_charges": [3, 2, 1, -1], "further_charges_may_be_stable": true, "transition_levels": [{"charges": "+3/+2", "above_valence_band_eV": 1.81, "below_conduction_band_eV": 3.32}, {"charges": "+2/+1", "above_valence_band_eV": 1.86, "below_conduction_band_eV": 3.27}, {"charges": "+1/-1", "above_valence_band_eV": 1.98, "below_conduction_band_eV": 3.15}]}, "ground_state": {"method": "r²SCAN", "program": "our DFT code", "energy_above_hull_meV_per_atom": 0, "magnetic_order": "none"}, "notes_on_the_results": {"notes": ["Charges from +3 to −1 were calculated, in a supercell of 60 atoms whose images lie 9.6 Å apart. There, at one mean-value k-point, away from Γ, VASP relaxed 18 defect structures with PBEsol, and then, with r²SCAN, the best at each charge that the defect held. A relaxation stops, often at its first step in the second functional, once it is predicted to gain under 4 meV more in the first or 8 meV in the second, and that gain is counted. One that runs out of steps may have up to 50 meV left. The size correction (after Kumagai and Oba) uses a static permittivity of 8 to 22 by axis. Of three sites it is on the one that is lowest at a charge of −1, by 0.04 and 0.47 eV in PBEsol. Its other charges were started only there, and on another site its levels may differ. Of the four sites that O has, only three were calculated.", "VASP then ran HSE06 on five of the defect's structures and on the perfect cell, with the atoms held. Those are the states that were stable in r²SCAN or might become so, and the hybrid hasn't tested any other charge. The valence-band top is the perfect cell's highest level, moved by r²SCAN's step from its k-point to the true top, and the gap of 5.1 eV is HSE06's by our DFT code. These values leave out spin–orbit coupling, which narrows the ground state's gap by 0.03 eV.", "As the Fermi level rises through the gap, the defect's charge goes from +3 to +2, then +1, then −1. (+3/+2) lies 1.81 eV above the valence-band top and 3.32 eV below the conduction-band bottom. (+2/+1) lies 1.86 eV above the valence-band top and 3.27 eV below the conduction-band bottom. (+1/−1) lies 1.98 eV above the valence-band top and 3.15 eV below the conduction-band bottom. It takes more than one electron at once, but there the charge 0 lies 0.07 eV higher, so near that a negative U isn't shown.", "Counting from the valence-band top, the study from r²SCAN's energies, in the same gap, has (+3/+2) at 1.68 eV; (+2/0) at 1.84 eV; (0/−1) at 1.93 eV.", "At a charge of −1, it has 3 Ta at 1.98 to 2.26 Å and 1 Rb at 2.73 Å, where O had 3 Ta at 2.06 to 2.32 Å and 1 Rb at 2.68 Å. At a charge of +1, it has 1 O at 1.59 Å, 2 Ta at 2.07 to 2.21 Å and 1 Rb at 2.86 Å, where O had 3 Ta at 2.06 to 2.32 Å and 1 Rb at 2.68 Å (of which 1 Ta is now 2.28 Å away), and lies 0.5 Å off the site. At a charge of +2, with one unpaired electron and 64% of the atoms' spin on one N, it has 1 O at 1.41 Å and 2 Ta at 2.10 to 2.20 Å, where O had 3 Ta at 2.06 to 2.32 Å and 1 Rb at 2.68 Å (of which 1 Rb is now 2.91 Å away and 1 Ta is now 2.78 Å away), and lies 0.8 Å off the site. At a charge of +3, it has 2 O at 1.48 Å, where O had 3 Ta at 2.06 to 2.32 Å and 1 Rb at 2.68 Å (of which 1 Rb is now 3.01 Å away and 3 Ta are now 2.55 to 4.28 Å away), and lies 1.7 Å off the site.", "No charge more positive than +3 was calculated, though it may reach one, so a level may be missing. Only the nearest neighbours are listed, so longer bonds may be left out.", "The charge +2 is stable by only 0.03 eV, which is within this method's error, so it may not be stable at all. In such a compound of Ta, HSE06's gap may be too wide as well as too narrow, and the levels' depths err with it."], "on_the_method": {"known_error": "Only two deep acceptors' levels were checked, which were 0.06 and 0.13 eV deeper than measured."}}, "run_times": {"this_property": ["Our DFT code, r²SCAN single point (20 atoms, 32 k-points): 14 s on 4 vCPUs (Intel Xeon 6975P-C).", "Our DFT code, HSE06 single point with band energies (20 atoms, 18 k-points, bands at 4 k-points): 80 s on 16 vCPUs (AMD EPYC).", "Our DFT code, r²SCAN single point with band energies (20 atoms, 75 k-points, bands at 4 k-points): 17 s on 4 vCPUs (Intel Xeon Platinum 8488C).", "Our DFT code, r²SCAN DFPT Γ-point phonons, permittivity and Born charges with their ground state (20 atoms, 32 k-points, further k-points of its own for the field's response): 31 s on 16 vCPUs (AMD EPYC).", "pydefect, finite-size charge corrections, 23 runs: 2 to 4 s each on 4 vCPUs (AMD EPYC), summing to 65 s.", "Its runs, timed or not, include those on the perfect crystal, and the semilocal search for the defect's structures."]}}